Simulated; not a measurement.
{"formula": "YCuSe2", "space_group": "P1", "property": "effective masses", "method": {"name": "r²SCAN without spin–orbit coupling or phonons, as the bare bands' conductivity masses, averaged over each edge's carriers at 300 K", "program": "The DFT code and BoltzTraP2 26.3.1", "known_error": "In our tests against HSE06 with spin–orbit coupling, r²SCAN's mean masses were 8% off for the electrons of 12 semiconductors and 13% off for the holes of nine, which were mostly too light."}, "notes": ["A carrier's mass is the harmonic mean over directions.", "The distance to the next band is the least at one k-point, among the states within 0.1 eV of the edge.", "Coordinates of k are in the reciprocal axes of the conventional cell.", "The remaining notes are on the crystal's structure and ground state.", "r²SCAN puts Cu's and Ag's filled d levels too high, so such a compound's gap is typically 0.6 to 1.1 eV too narrow, and can close."], "caution": "The crystal's structure or ground state is in some doubt; see the notes after the results.", "values": {"electron_mass_mₑ": 0.6, "electron_masses_by_direction_mₑ": {"at 18° from the normal to the ab plane": 0.37, "at 5° from a": 0.71, "at 7° from the normal to the ac plane": 1.1}, "electron_density_of_states_mass_mₑ": 0.68, "effective_density_of_conduction_states_at_300_K_per_cm3": 1.4e+19, "conduction_bottom_at": "zone-boundary point k = (0, 0, 0.5)", "distance_to_the_next_conduction_band_eV": 0.57, "hole_mass_mₑ": 0.63, "hole_masses_by_direction_mₑ": {"at 22° from c": 0.31, "at 17° from the normal to the bc plane": 1.2, "at 23° from the normal to the ac plane": 1.4}, "hole_density_of_states_mass_mₑ": 0.77, "effective_density_of_valence_states_at_300_K_per_cm3": 1.7e+19, "valence_top_at": "Γ", "distance_to_the_next_valence_band_eV": 0.17}, "structure": {"cell": {"a": 5.725, "b": 5.729, "c": 7.041, "alpha": 111.76, "beta": 113.81, "gamma": 90.73}, "sites": [["Y", "1a", 0, 0, 0], ["Y", "1a", 0.2425, 0.7352, 0.5023], ["Cu", "1a", 0.5624, 0.0423, 0.3705], ["Cu", "1a", 0.5679, 0.3037, 0.867], ["Se", "1a", 0.0061, 0.5066, 0.0196], ["Se", "1a", 0.2456, 0.2298, 0.4907], ["Se", "1a", 0.4958, 0.9825, 0.9912], ["Se", "1a", 0.7534, 0.7447, 0.5186]], "relaxed_in": "r²SCAN", "starting_structure": "a calculated one from the Alexandria database"}, "ground_state": {"method": "r²SCAN", "program": "dft", "energy_above_hull_meV_per_atom": 80, "magnetic_order": "none"}, "notes_on_the_results": {"notes": ["The remaining notes are on the crystal's structure and ground state.", "Another structure of this formula, one built by analogy with a form of CuScSe₂, in space group C2/m, lies 77 meV per atom below the crystal."]}, "run_times": {"this_property": ["r²SCAN single point with band energies, 5 runs (8 atoms, 4×4×4 k-mesh): from 16 s (bands at 263 k-points) to 30 s (bands at 320 k-points) on 16 vCPUs, summing to 1.9 min.", "BoltzTraP2, band interpolation and Boltzmann transport (8 atoms, 4 bands, 676 irreducible k-points): 10 s on 4 vCPUs (Intel Xeon).", "Together these used 30 vCPU-minutes."]}}